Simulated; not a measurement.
{"formula": "SnGeTe2", "space_group": "Pm", "property": "vacancy", "of": {"defect": "Ge vacancy", "charge": 0}, "method": {"name": "r²SCAN+rVV10 supercell, relaxed in a fixed cell", "program": "dft", "known_error": "In 25 pure metals the vacancy's energy was 0.3 eV from the measured one on average and up to 1.1 eV off, and five vacancies other than O's in compounds with a gap were 0.2 to 1.1 eV too low; no alloy or metallic compound was checked, and of magnetic compounds only two oxides, whose O vacancies were 0.3 and 0.9 eV too high."}, "notes": ["Only the neutral defect was calculated, though in a crystal with a gap a charged one may cost less.", "The values leave out spin–orbit coupling.", "The remaining notes are on the crystal's structure and ground state.", "With spin–orbit coupling a gap in r²SCAN+rVV10 is usually too narrow, so it needn't be nearer the real one than the gap without."], "caution": "The crystal's structure or ground state is in some doubt; see the notes after the results.", "structure": {"cell": {"a": 4.478, "b": 4.32, "c": 6.234, "beta": 92.43}, "sites": [["Sn", "1a", 0, 0, 0], ["Ge", "1b", 0.4589, 0.5, 0.5198], ["Te", "1a", 0.0429, 0, 0.4858], ["Te", "1b", 0.5253, 0.5, 0.9706]], "relaxed_in": "r²SCAN+rVV10", "starting_structure": "an ordered model of a disordered alloy, made by putting other elements into a structure from the Materials Project or the Crystallography Open Database and relaxing it with the learned potential PET-OMat"}, "values": {"formation_energy_with_its_atom_put_in_its_element_eV": null, "element_as": null, "change_of_net_moment_muB": null}, "ground_state": {"method": "r²SCAN+rVV10", "program": "dft", "energy_above_hull_meV_per_atom": 34, "magnetic_order": "none"}, "notes_on_the_results": {"notes": ["Its energy isn't settled. The electrons or holes that it frees crowd the bands of so small a supercell, which can make its energy far too high. In a supercell of 64 atoms that repeats every 12.5 Å, the calculation gave −0.59 eV for the vacancy, against Ge (space group Fd-3m). That is after 0.74 eV was taken off, by an estimate, for electrons or holes that crowd the bands. A lone vacancy's energy in this crystal may be very different, so nothing here counts as a value. A learned potential (PET-OMat) gave DFT its first guess. Four further starting structures for DFT had a new bond between two of the vacancy's anions. Those gave no clearly lower form.", "The remaining notes are on the crystal's structure and ground state.", "In r²SCAN+rVV10, a gap as narrow as this crystal's is often half the real one, or less."]}, "run_times": {"this_property": ["The learned potential PET-OMat, relaxations of a supercell with a vacancy (63 atoms, 1 defect position): 32 s on 16 vCPUs (Intel Xeon).", "r²SCAN+rVV10 relaxation in a fixed cell, 7 runs (9 k-points): from 76 s (63 atoms, 6 steps) to 2.1 min (63 atoms, 8 steps) on 16 vCPUs (AMD EPYC), summing to 12 min.", "r²SCAN+rVV10 single point, 14 runs (63 atoms): from 31 s (9 k-points) to 1.9 min (9 k-points, spin-polarised) on 16 vCPUs (AMD EPYC), summing to 20 min.", "r²SCAN+rVV10 single point, 2 runs (4 atoms): 9 s (144 k-points) and 16 s (384 k-points) on 4 vCPUs (AMD EPYC).", "Together these used 8.5 vCPU-hours.", "Its runs, timed or not, include those on the perfect crystal, but not any shared ones behind its element's energy."]}}